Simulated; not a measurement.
{"series": "Substitutional Sn at the Lomer edge dislocation in diamond-cubic elements", "what_changes": "the host", "about": "These values are gathered from the members' own records, and the series may have further members that aren't given here. A pair of members is compared in the methods that have both. The methods disagree on it if two put it in opposite orders, each by more than any stated margin, and it's otherwise too close to tell if one is within that margin. Signs are counted likewise. A percentage is null where the mean size is within the margin. Agreement between methods doesn't show that they're right.", "quantities": [{"quantity": "the binding energy at the best place found, with the Fermi level at mid-gap unless a note says otherwise, in eV (positive for attraction)", "methods_and_checks": ["Plane-wave PAW DFT, on periodic arrays of dislocations 1 to 4 nm apart. r²SCAN relaxed the structures, and the other methods are single points. This kind of calculation missed its small check against measurements. In Si, r²SCAN binds neutral O 44% and neutral B 90% more strongly than measured, and neutral Au 53% more weakly, though measurements average over sites. A weaker check of sites, mostly against images of nitride alloys, passed with 9 of 10: in eight cases in GaN, AlN and diamond (four from one experiment) r²SCAN puts the solute on the observed side of the core, as its size alone would, and in GaN it picks the dislocation that gathers more Al, but not the one that gathers more Mg. Binding energies in other hosts, and the charge levels, are unchecked."], "members": [{"member": "diamond", "note": "Its record lists doubts.", "r²SCAN": 8.83, "HSE06": 8.79, "dielectric-dependent r²SCAN hybrid": 8.93}, {"member": "Si", "note": "Its record lists doubts.", "r²SCAN": 0.99, "HSE06": 0.99, "dielectric-dependent r²SCAN hybrid": 1.0}, {"member": "Ge", "note": "Its Fermi level is 12% of the way up the gap. In r²SCAN the clean cell would itself take up charge at that Fermi level, so the neutral line isn't the true reference there. Its record lists other doubts.", "r²SCAN": 0.68, "HSE06": 0.67, "dielectric-dependent r²SCAN hybrid": 0.69}], "agreement": {"margin": 0.03, "all methods": {"on_each_member's_sign": {"agree": 3, "disagree": 0}, "on_each_pair's_order": {"agree": 3, "disagree": 0}}, "HSE06 against r²SCAN": {"on_each_member's_sign": {"agree": 3, "disagree": 0}, "on_each_pair's_order": {"agree": 3, "disagree": 0}, "mean_difference": -0.0167, "mean_absolute_difference_as_percent_of_the_mean_size": 0.5, "mean_absolute_difference_in_changes_between_members_as_percent_of_their_mean_size": 0.5}, "dielectric-dependent r²SCAN hybrid against r²SCAN": {"on_each_member's_sign": {"agree": 3, "disagree": 0}, "on_each_pair's_order": {"agree": 3, "disagree": 0}, "mean_difference": 0.04, "mean_absolute_difference_as_percent_of_the_mean_size": 1.1, "mean_absolute_difference_in_changes_between_members_as_percent_of_their_mean_size": 1.1}}}]}